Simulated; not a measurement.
{"formula": "EuInCl3", "space_group": "Cmcm", "property": "refractive index and optical absorption", "method": {"name": "r²SCAN+rVV10 by independent particles, moved to HSE06's gap, without excitons, local fields, phonons or spin–orbit coupling", "program": "dft", "known_error": "We have no test on magnets, and in our tests on 54 other crystals with direct gaps over 1.2 eV, it missed the refractive index measured below the gap by 3% on average."}, "notes": ["Spin–orbit coupling, which is left out, may change the gap and this spectrum.", "The onsets share the error of HSE06's gap. In our tests on three rock-salt chalcogenides of divalent europium, HSE06's gap was 1 to 1.5 eV narrower than the measured one, and we have no test on its other compounds.", "Coordinates of k are in the reciprocal axes of the conventional cell.", "The remaining notes are on the crystal's structure and ground state.", "r²SCAN can make the volume of a compound of divalent Eu 5% too small.", "r²SCAN puts europium's filled 4f states too high, so the real gap may be much wider than r²SCAN's.", "r²SCAN+rVV10 can choose the wrong magnetic order, or give one to a crystal that really has none."], "caution": "Some of these results are doubtful; see the notes after them.", "structure": {"cell": {"a": 4.254, "b": 13.158, "c": 10.542}, "sites": [["Eu", "4a", 0, 0, 0], ["In", "4c", 0, 0.2536, 0.25], ["Cl", "4c", 0, 0.9213, 0.25], ["Cl", "8f", 0, 0.3604, 0.5469]], "relaxed_in": "r²SCAN+rVV10", "starting_structure": "a calculated one from the Open Quantum Materials Database"}, "values": {"refractive_index_at_long_wavelengths": 1.91, "electronic_permittivity": 3.64, "refractive_index_at_589_nm": 1.99, "refractive_index_at_589_nm_by_polarisation": {"along a": 2.03, "along b": 1.98, "along c": 1.96}, "birefringence_at_long_wavelengths": 0.042, "birefringence_at_589_nm": 0.071, "abbe_number": null, "onset_of_direct_absorption_at_1_per_μm_eV": 2.44, "onset_above_band_gap_eV": 0.11, "onset_of_direct_absorption_at_10_per_μm_eV": 3.2, "direct_absorption_at_589_nm_per_μm": 0, "efficiency_of_an_ideal_solar_cell_0.5_μm_thick_by_direct_absorption_percent": 12.0}, "ground_state": {"method": "r²SCAN+rVV10", "program": "dft", "energy_above_hull_meV_per_atom": 84, "magnetic_order": "ferromagnetic", "kind_of_order_is_decided_in_this_method": false}, "notes_on_the_results": {"notes": ["Every transition is moved up by 1.96 eV, which makes the least direct gap 2.33 eV, as in HSE06. That is also its band gap, to within 0.02 eV.", "The transition across r²SCAN+rVV10's least direct gap, at the zone-boundary point k = (0, 1, 0), is weak: its Kane energy 2|p|²/m is 0.06 eV, as a mean over polarisations (0.16 along a, 0.01 along b and 0.00 along c). That is summed over the 4 transitions within about 0.03 eV of the lowest. No transition at that point up to 3.0 eV higher has a mean Kane energy of 1 eV.", "Some polarisation reaches 1 per μm at 2.36 eV, and at 2.82 eV all of them do, a spread of 0.46 eV. By axis, it is first reached at 2.36 eV along a, 2.49 eV along b and 2.82 eV along c.", "Up to 9 eV, the mean ε₂, smoothed by 0.1 eV, has peaks of 1.3 at 3.3 eV, 0.70 at 4.7 eV, 5.5 at 6.6 eV and 5.5 at 8.3 eV.", "The mean index rises by 0.0790 from 656 to 486 nm, for an Abbe number of 12.6, which doesn't count, since the crystal absorbs at or near those wavelengths.", "Sunlight (AM1.5G) offers 8.6 mA/cm² above the band gap of 2.32 eV, of which a film 500 nm thick on a mirror, with no reflection at its front, absorbs 6.5. With only the radiative loss of a perfect absorber with that gap, a film's efficiency would be 12.0%. That is as uncertain as the absorption near the edge.", "The shift exceeds the gap that it corrects, so the strength of the absorption near the edge is uncertain. Where that absorption is strong, the index is uncertain too, even at long wavelengths. In a magnet one shift for all transitions is crude, and those within an ion's own shell, which colour many such crystals, are missing. r²SCAN+rVV10 misplaces the f levels of Eu, so the transitions from or to them are unreliable.", "The remaining notes are on the crystal's structure and ground state.", "The magnetic order is undecided, since the lowest states are too close to rank with confidence.", "The gap depends on the order: in r²SCAN+rVV10 and on the same k-points, another state, with opposed spins and no net moment, has a gap that is 0.08 eV wider."]}, "run_times": {"this_property": ["HSE06 single point with band energies (10 atoms, 24 k-points, bands at 3 k-points, spin-polarised): 35 s on 16 vCPUs (AMD EPYC).", "r²SCAN+rVV10 single point with independent-particle optics (10 atoms, 160 k-points, 40-point k-mesh for the optics, 135 bands, k·p interpolation between the k-points, spin-polarised): 41 s on 16 vCPUs (AMD EPYC).", "r²SCAN+rVV10 single point with independent-particle optics (10 atoms, 160 k-points, 1 k-point for the optics, 38 empty bands, spin-polarised): 32 s on 16 vCPUs (AMD EPYC).", "Together these used 29 vCPU-minutes."]}}